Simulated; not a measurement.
{"formula": "Ga2GeO5", "space_group": "Pnnm", "property": "Seebeck coefficient against doping and temperature", "of": {"carriers": "electrons"}, "method": {"name": "Boltzmann equation at a constant relaxation time, on HSE06's bands with spin–orbit coupling, as our own script fitted them to its levels and r²SCAN's", "program": "The DFT code and BoltzTraP2 26.3.1", "known_error": "In our only tests with gaps over 1 eV in r²SCAN, on three oxides and TiCoSb, whose gaps reach 2.2 eV, it fell short of all 14 measured coefficients, typically by a third. Our checks add no k-points between the lines that a note describes, so a value can occasionally be off by several times what they show, above all where many bands cross near an edge, as in a supercell."}, "notes": ["Each mass is that of one parabolic band with as many electrons and the same conductivity or Seebeck coefficient.", "The values without an axis are for grains of all orientations side by side.", "While one sign of carrier conducts, the coefficient depends on how the relaxation time changes with energy, and not on its length. The second set of values has scattering in proportion to the density of states, which in doped crystals missed measurements by more, nearly always falling short, and sometimes had the wrong sign.", "The highest power factor is sought among the dopings of 10¹⁷ to 10²¹ per cm³ that give the coefficient the carriers' own sign, and leave the Fermi level within 0.5 eV of the gap.", "Doping only moves the Fermi level in the static crystal's bands, which is crude at 10²¹ per cm³. Phonon drag and polarons are left out, and whether the crystal can be so doped or so heated isn't calculated.", "The remaining notes are on the crystal's structure and ground state.", "The gap in r²SCAN is typically 20 to 30% too narrow, by our tests."], "values": {"net_doping_per_cm3": [1e+18, 1e+19, 1e+20, 1e+21], "seebeck_coefficient_microvolt_per_K": {"300 K": [-348, -164, -46, null], "600 K": [-438, -245, -87, null], "900 K": [-491, -296, -123, null]}, "seebeck_coefficient_with_scattering_by_density_of_states_microvolt_per_K": {"300 K": [-302, -126, -27, null], "600 K": [-391, -200, -56, null], "900 K": [-442, -248, -84, null]}, "seebeck_coefficient_by_axis_microvolt_per_K": {"a": {"300 K": [-348, -164, -45, null], "600 K": [-438, -245, -87, null], "900 K": [-491, -296, -123, null]}, "b": {"300 K": [null, null, null, null], "600 K": [-438, null, null, null], "900 K": [-491, -296, -123, null]}, "c": {"300 K": [null, null, null, null], "600 K": [null, null, -88, null], "900 K": [null, null, -123, null]}}, "conductivity_over_relaxation_time_1e18_per_ohm_m_s": {"300 K": [null, null, 8.0, null], "600 K": [null, null, 7.9, null], "900 K": [0.082, 0.81, 7.8, null]}, "conductivity_over_relaxation_time_by_axis_1e18_per_ohm_m_s": {"a": {"300 K": [0.083, 0.82, 7.7, null], "600 K": [0.081, 0.8, 7.6, null], "900 K": [0.079, 0.78, 7.5, null]}, "b": {"300 K": [0.084, 0.83, 7.8, null], "600 K": [0.082, null, 7.7, null], "900 K": [0.08, 0.8, 7.6, null]}, "c": {"300 K": [null, null, null, null], "600 K": [null, null, 8.4, null], "900 K": [null, null, 8.3, null]}}, "fermi_level_above_the_conduction_band_bottom_eV": {"300 K": [-0.04, 0.04, 0.23, null], "600 K": [-0.13, 0.0, 0.22, null], "900 K": [-0.25, -0.06, 0.21, null]}, "conductivity_mass_in_electron_masses": {"300 K": [null, null, 0.35, null], "600 K": [null, null, 0.36, null], "900 K": [0.34, 0.35, 0.36, null]}, "seebeck_mass_in_electron_masses": {"300 K": [0.32, 0.32, 0.33, null], "600 K": [0.32, 0.33, 0.33, null], "900 K": [0.33, 0.33, 0.33, null]}, "highest_power_factor_over_relaxation_time_1e10_W_per_m_K2_s": {"300 K": null, "600 K": null, "900 K": 12}, "doping_at_that_power_factor_per_cm3": {"300 K": null, "600 K": null, "900 K": 8e+19}, "seebeck_coefficient_at_that_power_factor_microvolt_per_K": {"300 K": null, "600 K": null, "900 K": -135}, "gap_of_these_bands_eV": 4.47}, "structure": {"cell": {"a": 8.12, "b": 8.286, "c": 5.842}, "sites": [["Ga", "4e", 0, 0, 0.2437], ["Ga", "4g", 0.1304, 0.3601, 0], ["Ge", "4g", 0.2464, 0.7511, 0], ["O", "4g", 0.0741, 0.1367, 0], ["O", "4g", 0.1003, 0.5983, 0], ["O", "4g", 0.4309, 0.638, 0], ["O", "8h", 0.229, 0.8732, 0.2439]], "relaxed_in": "r²SCAN", "starting_structure": "a calculated one from the Materials Cloud three-dimensional crystals database, as copied in the data set Massive Atomic Diversity"}, "ground_state": {"method": "r²SCAN", "program": "dft", "energy_above_hull_meV_per_atom": 14, "magnetic_order": "none"}, "notes_on_the_results": {"notes": ["The bands are r²SCAN's, corrected by a fit to HSE06's own levels at 36 k-points. Near the edges the fit misses a point that is left out of it by about 6 meV, on average.", "The bands have a gap of 4.47 eV, against a gap of 3.29 eV in r²SCAN with spin–orbit coupling.", "Within 0.3 eV of their bottom, the conduction bands have minima at Γ (one valley).", "The sums count the calculated bands' states within 1.2 eV of the band edges, with BoltzTraP2's limit on the Fermi function's argument (fd._FD_XMAX) set to 60. For the second set, our script finds the mean squared velocity at each energy in bins of 0.005 meV, on up to eight randomly shifted k-meshes.", "BoltzTraP2 interpolated the bands from 316 k-points that symmetry leaves distinct, and misses further points near the edges by about 1 meV. The crystal's lattice planes lie up to 8.3 Å apart, so each k-point near a band edge was put on a line of 12 across the zone, at right angles to those planes. As a check, the sums were repeated with lines of half as many, and with a Fourier series that is smoother from one line to the next, each time with other random shifts. That changes the given tables of Seebeck coefficients and conductivities by 5% or less, with a coefficient's size taken as at least 86 μV/K and at most 500. Any that it changes by over 5%, or doesn't give, is null, as is an axis's coefficient wherever its conductivity is. So is any mass or power factor that rests on one, or itself changes by over 10%, or whose best doping isn't settled.", "A Seebeck coefficient is also null where the Fermi level would lie over 0.5 eV beyond the gap, which wasn't calculated."]}, "run_times": {"this_property": ["r²SCAN+SOC single point with band energies, 9 runs (32 atoms, 24 k-points): from 27 s (bands at 6 k-points) to 4.0 min (bands at 54 k-points) on 16 vCPUs, summing to 13 min.", "Gaussian-process model of a hybrid's correction to the bands, 3 runs: 1 to 2 s each on 4 vCPUs (AMD EPYC), summing to 4 s.", "HSE06+SOC single point with band energies, 5 runs (32 atoms, 12 k-points, bands at 6 k-points, light settings): 1.9 to 2.6 min each on 32 vCPUs (AMD EPYC), summing to 11 min.", "BoltzTraP2, band interpolation and Boltzmann transport, 3 runs (32 atoms, 18 bands): from 23 s to 27 s (both of those: 316 irreducible k-points) on 4 vCPUs (AMD EPYC), summing to 75 s.", "BoltzTraP2, band interpolation and search for valleys (32 atoms, 18 bands, 105 irreducible k-points): 3 s on 4 vCPUs (AMD EPYC).", "Together these used 9.6 vCPU-hours."]}}